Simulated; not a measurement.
{"step": "Rh(acac)(cod)* + O* → Rh(acac)* + cyclo[CH(O)CH2CH2CHCHCH2CH2CH]*", "abbreviations": {"acac": "acetylacetonate, C5H7O2", "cod": "1,5-cyclooctadiene, C8H12"}, "face": "Rh(100)", "about": "Part of a network of reactions for the thermal atomic layer deposition of Rh on itself. The slab was cut from the crystal at rev-vdW-DF2's lattice (a = 3.811 Å), and is 7.6 Å thick, with its lowest 60% of atoms held. In rev-vdW-DF2 its surface energy is 14% above that of the lowest face that was tried, (111). In rev-vdW-DF2's tests of this slab with Cl, CO and an adatom, a finer k-mesh than the energies' moved an energy of adsorption by up to 0.01 eV (0.6%), a wider cell (where the site was the same) by 0.007 eV (0.4%), and more held layers by 0.02 eV (1.1%), where the percentages are of those energies' mean size.", "method": "Plane-wave PAW DFT in our DFT code. rev-vdW-DF2 made the structures and vibrations, from starts that learned potentials proposed, and r²SCAN+rVV10, optB88-vdW and RPBE are single points on those structures. optB88-vdW is close kin to rev-vdW-DF2, so their agreement shows little, and RPBE has no dispersion, so it binds large fragments too weakly. A star marks what is adsorbed. Each fragment is alone in its cell on a clean face, where a film that grows is crowded and rough. Energies are electronic, with no zero-point energy unless they say so. The slab is Rh125, with its lowest 75 atoms held, in a cell of 1.82 nm² by 27.5 Å, with a dipole correction. Its k-mesh is 2×2 shifted for structures and 3×3 shifted for energies, which are extrapolated from a Gaussian smearing of 0.2 eV. Each energy had a search for lower electronic states. rev-vdW-DF2's also tested for a magnet, and the other methods have spin only where it found one. Wavenumbers are with the slab held still, so by the reduced mass the stretch of a bond to one of its atoms is too low, by up to about half where that atom is much the lighter. Reactants and products are each at their lowest found, and apart, from runs that aren't among those timed here. For a metal complex that any cycle doses, a whole silane, H2, O2, O3 and N2O, that is only among the forms in which it lands from the gas. Atoms count as bonded within 1.22 times the sum of their covalent radii plus 0.1 Å, and hollows of different stacking aren't told apart.", "search": "The learned potential PET-MAD began 64 scans, and refined the lowest, which it also tried at 24 other places. Another learned potential climbed from 32 copies of the lowest tops. DFT tried 1 of the lowest paths, and a lower one may exist. Moves between sites and conformers are taken to be faster than the step. One calculator jumped between all these structures, which is the likely cause of any warning on its trajectory's energy.", "known_errors": ["Against 15 barriers of small molecules on Ru, Rh, Ir and NiAl, derived from measurements (three are those of functionals that match molecular beams, one of them RPBE), the mean absolute error was 0.41 eV (46% of the mean size) in rev-vdW-DF2, 0.50 (55%) in r²SCAN+rVV10, 0.35 (39%) in optB88-vdW and 0.16 (18%) in RPBE. On average rev-vdW-DF2 put the 7 from the gas 0.56 eV (77%) too low, the 5 splittings on the surface 0.29 eV (31%) too low and the 3 recombinations 0.28 eV (22%) too high. In rev-vdW-DF2, 29 differences between them of over 0.2 eV (0.87 on average) were 58% off, and 86% had the right sign. So rev-vdW-DF2 missed our pass mark (0.2 eV and 25%, with differences under 50% off and 85% right in sign). RPBE met it. Trends between faces are barely tested. No measured case had a halogen, a precursor or a large ligand, or was on Mo or a silicide.", "In all 26 whole reactions that were checked against tabulated enthalpies (of metal halides, carbonyls and RuO₄), all four methods put the way from the gaseous precursor to the film too far uphill, by a mean 1.6 to 1.9 eV a molecule (47% to 57% of the mean size). Their spread doesn't show this error, and how it's shared among the steps is unknown.", "A random 162 steps were searched again on PET-MAD alone, about three times as hard and from another seed. In rev-vdW-DF2 its top was over 0.1 eV lower (about 14% of a typical barrier) in 24, and that much higher in 11. Only 10 of the lower ones were converged saddles that lead to the products, and those were at most 0.5 eV lower.", "As a test of the program alone, VASP made r²SCAN+rVV10 single points on the same structures for 1099 steps of smaller fragments without spin. Its barriers differed from our DFT code's by a mean 0.004 eV (0.6% of their mean size), and by at most 0.03."], "outcome": "On the lowest proposed path DFT couldn't converge this step's saddle, so the barrier is only an estimate, which may be too high or too low. The top is no stationary point: DFT relaxed it with its reacting coordinates held where PET-MAD's path was highest, and with springs on any other bond within the adsorbate that was about to part. ", "reaction_energy_eV": {"rev-vdW-DF2": 0.34, "r²SCAN+rVV10": 0.24, "optB88-vdW": 0.45, "RPBE": 0.65, "range": "0.41 eV, 98% of their mean size (0.21 eV without RPBE)", "signs": "agree"}, "in_rev-vdW-DF2": {"apart": {"Rh(acac)(cod)*": "Rh to 4 Rh; C to 1 Rh (×3); O to 1 Rh (×2); C to 2 Rh; H to 1 Rh", "O*": "O to 4 Rh", "Rh(acac)*": "Rh to 4 Rh; C to 1 Rh (×3); O to 1 Rh", "cyclo[CH(O)CH2CH2CHCHCH2CH2CH]*": "O to 2 Rh; C to 2 Rh (×2); H to 1 Rh (×2); C to 1 Rh"}, "at_the_top": {"bonds_to_the_slab_Å": {"Rh1–Rh(s)": [2.43, 2.52], "C6–Rh(s)": [2.23], "C8–Rh(s)": [2.21], "C10–Rh(s)": [2.5], "C16–Rh(s)": [2.21], "C18–Rh(s)": [2.11], "C26–Rh(s)": [2.1], "O36–Rh(s)": [2.04, 2.09]}, "own_bonds_Å": {"C2–C6": 1.51, "Rh1–O7": 1.99, "C6–O7": 1.33, "C6–C8": 1.49, "C8–C10": 1.45, "C10–C11": 1.51, "Rh1–O15": 2.05, "C10–O15": 1.29, "C16–C18": 1.46, "C18–C20": 1.51, "C20–C23": 1.55, "C23–C26": 1.53, "C26–H27": 1.14, "C26–C28": 1.54, "C28–C30": 1.56, "C16–C33": 1.52, "C30–C33": 1.53, "C28–O36": 1.43}, "bader_charge_e": -0.74, "bader_charges_e": {"Rh1": 0.5, "C2": 0.02, "C6": 0.58, "O7": -0.98, "C8": -0.12, "C10": 0.72, "C11": 0.01, "O15": -1.03, "C16": -0.1, "C18": -0.1, "C20": 0.04, "C23": 0.04, "C26": -0.14, "C28": 0.48, "C30": 0.02, "C33": 0.05, "O36": -0.95}, "work_function_eV": {"clean": 5.37, "with_it": 4.47}, "d_band_centre_of_the_bonded_atoms_when_clean_eV": -1.69, "largest_move_of_a_slab_atom_Å": 0.17, "wavenumbers_cm-1": "37i 41 57 71 76 95 99 123 142 143 154 160 173 186 191 202 222 225 239 252 260 277 279 329 354 375 377 410 411 446 460 496 531 549 552 566 638 651 668 714 770 790 802 815 845 858 893 897 917 951 958 959 964 971 982 991 1006 1024 1085 1112 1114 1159 1167 1172 1193 1202 1225 1236 1248 1249 1261 1275 1289 1311 1326 1329 1337 1338 1340 1349 1369 1390 1397 1402 1405 1409 1415 1422 1431 2333 2787 2815 2826 2852 2879 2882 2891 2895 2900 2915 2938 2945 2952 2956 2966 2976 3010 3011"}}, "notes": ["Whatever has over nine atoms other than H is in a wider cell than the rest. Each energy is taken against its own cell's clean slab."], "run_times": ["a search for a fragment's poses with the learned potential PET-MAD (160 atoms): 2,847 s on 16 vCPUs (AMD EPYC).", "a search for a step's saddles with the learned potential PET-MAD (161 atoms): 12,174 s on 16 vCPUs (Intel Xeon).", "rev-vdW-DF2 search for a saddle and its ends in our DFT code, with the learned potential PET-MAD choosing the steps (161 atoms): 11,950 s on 16 vCPUs (AMD EPYC).", "rev-vdW-DF2 relaxation of a slab in our DFT code (125 atoms): 209 s on 16 vCPUs (Intel Xeon).", "a run of our DFT code that needed more memory, 2 runs (125 to 161 atoms): 297 to 1,071 s each on 16 vCPUs (Intel Xeon).", "rev-vdW-DF2 single point on a slab in our DFT code, with a search for lower electronic states, 2 runs (125 to 161 atoms): 516 to 957 s each on 32 vCPUs (AMD EPYC, Intel Xeon).", "r²SCAN+rVV10 single point on a slab in our DFT code, with a search for lower electronic states, 2 runs (125 to 161 atoms): 520 to 551 s each on 16 vCPUs (AMD EPYC, Intel Xeon).", "optB88-vdW single point on a slab in our DFT code, with a search for lower electronic states, 2 runs (125 to 161 atoms): 224 to 687 s each on 16 vCPUs (AMD EPYC, Intel Xeon).", "RPBE single point on a slab in our DFT code, with a search for lower electronic states, 2 runs (125 to 161 atoms): 101 to 135 s each on 16 vCPUs (AMD EPYC).", "rev-vdW-DF2 single point on a slab in our DFT code, with a search for lower electronic states (125 atoms): 273 s on 16 vCPUs (Intel Xeon).", "searches for saddles and their ends with a learned potential, and not DFT (161 atoms): 13 s on one shared H100.", "rev-vdW-DF2 force constants of an adsorbate by finite differences in our DFT code, 6 runs (161 atoms): 1,707 to 2,873 s each on 16 vCPUs (AMD EPYC, Intel Xeon)."]}